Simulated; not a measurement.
{"formula": "BaWN3", "space_group": "P1", "property": "relaxed structure and formation energy", "method": {"name": "r²SCAN", "program": "our DFT code", "known_error": "On compounds other than oxides and halides in our tests, it missed measured formation enthalpies by 0.06 eV per atom and volumes by 1.6% on average. Its competing phases and elements may have used any of our builds. Put on one zero, their energies agreed within 0.13 meV per atom in nine of ten, but about one magnetic run in fifty ended in another state."}, "notes": ["The values with spin–orbit coupling rest on a further run, with no atom moved. All the others leave it out. In our tests on six compounds, our DFT code and VASP differed by 0.01 eV per atom on average in the coupling's effect on the formation energy.", "The hull is built from a list of measured and predicted phases of these elements, in the same method. Most of those were relaxed by a learned potential and then loosely by DFT, which in a few left the potential's cell as it was.", "In our tests the cohesive energies of 22 transition metals missed by 0.4 eV per atom on average, and a compound carries its elements' errors in proportion.", "A label such as Ba1 counts that element's sites, in the structure's order.", "The formation energy is relative to bcc Ba, bcc W and N₂ molecules.", "The gap in r²SCAN is typically 20 to 30% too narrow, by our tests.", "With spin–orbit coupling a gap in r²SCAN is usually too narrow, so it needn't be nearer the real one than the gap without."], "structure": {"cell": {"a": 4.296, "b": 6.08, "c": 6.495, "alpha": 88.33, "beta": 89.79, "gamma": 88.25}, "sites": [["Ba", "1a", 0, 0, 0], ["Ba", "1a", 0.0199, 0.418, 0.3983], ["W", "1a", 0.5097, 0.4783, 0.8253], ["W", "1a", 0.5516, 0.966, 0.525], ["N", "1a", 0.1718, 0.5492, 0.0148], ["N", "1a", 0.4641, 0.1947, 0.7325], ["N", "1a", 0.481, 0.6447, 0.5843], ["N", "1a", 0.4951, 0.0842, 0.2688], ["N", "1a", 0.8737, 0.5252, 0.9599], ["N", "1a", 0.969, 0.9548, 0.5532]], "relaxed_in": "r²SCAN", "before_relaxation": {"source": "a calculated one from the Alexandria database", "space_group": "P1", "cell": {"a": 4.309, "b": 6.17, "c": 6.599, "alpha": 88.04, "beta": 89.47, "gamma": 88.17}, "sites": [["Ba", "1a", 0, 0, 0], ["Ba", "1a", 0.0264, 0.4155, 0.4034], ["W", "1a", 0.5077, 0.4797, 0.827], ["W", "1a", 0.5508, 0.9674, 0.5307], ["N", "1a", 0.166, 0.5493, 0.0172], ["N", "1a", 0.4625, 0.1981, 0.7335], ["N", "1a", 0.4826, 0.6475, 0.5871], ["N", "1a", 0.4983, 0.0832, 0.2739], ["N", "1a", 0.8704, 0.5267, 0.9623], ["N", "1a", 0.9719, 0.958, 0.5618]]}}, "values": {"formation_energy_eV_per_atom": -0.751, "energy_above_hull_meV_per_atom": 79, "cohesive_energy_eV_per_atom": 5.63, "band_gap_eV": 1.49, "gap_is_direct": false, "least_direct_gap_eV": 1.88, "density_g_per_cm3": 7.12, "volume_Å3_per_atom": 16.95, "magnetic_order": "none", "formation_energy_with_spin_orbit_eV_per_atom": -0.74, "band_gap_with_spin_orbit_eV": 1.37, "least_direct_gap_with_spin_orbit_eV": 1.78, "dimensions_of_bonding": 3, "is_polar": true, "nearest_neighbours_Å": {"N–N": 1.34, "W–N": 1.8, "Ba–N": 2.68}, "neighbours": {"Ba1": "8 N at 2.82 to 3.23 Å [1 more N at 3.45 Å]", "Ba2": "10 N at 2.68 to 3.50 Å [1 more N at 3.77 Å]", "W1": "4 N at 1.83 to 1.95 Å, 1 W at 3.51 Å and 2 Ba at 3.52 and 3.55 Å [WN₄ tetrahedron, angles 102 to 115°]", "W2": "5 N (4 at 1.80 to 2.01 and 1 at 2.51 Å) and 1 W at 3.51 Å [distorted WN₅ trigonal bipyramid]", "N1": "1 N at 1.34 Å, 1 W at 1.95 Å (N–N–W 121°) and 2 Ba at 2.68 and 2.82 Å", "N2": "2 W at 1.86 and 1.99 Å (150° apart) and 3 Ba (1 at 2.90, 1 at 3.08 and 1 at 3.15 Å)", "N3": "2 W at 1.84 and 2.01 Å (131° apart) and 2 Ba at 2.75 and 2.93 Å", "N4": "1 W at 1.81 Å and 4 Ba (2 at 2.82, 1 at 2.97 and 1 at 3.21 Å)", "N5": "1 N at 1.34 Å, 1 W at 1.83 Å (N–N–W 166°) and 3 Ba (2 at 2.97 and 1 at 3.23 Å)", "N6": "2 W at 1.80 and 2.51 Å (169° apart) and 3 Ba (1 at 2.93, 1 at 2.98 and 1 at 3.44 Å)"}, "shortest_distances_of_other_pairs_Å": {"Ba–Ba": 3.68}, "lowest_mixture_of_other_formulas": [{"formula": "Ba2W2N5", "space_group": "C2/m", "share_of_atoms": 0.9, "formation_energy_eV_per_atom": -0.921, "structure_is_from": "Alexandria"}, {"formula": "N2", "space_group": "Pa-3", "share_of_atoms": 0.1, "formation_energy_eV_per_atom": -0.016, "structure_is_from": "the Materials Project"}], "energy_above_that_mixture_meV_per_atom": 79}, "notes_on_the_results": {"notes": ["DFT reaches this structure both by itself and after a learned potential has taken the relaxation's first steps. No distortion of lower symmetry was looked for, except any that an order of spins or orbitals brings, so the crystal may be unstable against one.", "Through its 8 N, Ba1 shares faces with 2 Ba, edges with 3 Ba and 3 W, and corners with 7 Ba and 5 W. Through its 10 N, Ba2 shares faces with 4 Ba and 2 W, edges with 1 Ba and 4 W, and corners with 7 Ba and 2 W. Through its 4 N, W1 shares edges with 3 Ba, and corners with 5 Ba and 2 W (W–N–W 131 to 150°). Through its 5 N, W2 shares faces with 2 Ba, edges with 4 Ba, and corners with 2 Ba and 4 W (W–N–W 131 to 169°).", "Another structure of this formula, one from the Materials Project in space group P2_1/c, lies 42 meV per atom below the crystal. That structure has a formation energy of −0.793 eV per atom and 16.8 Å³ per atom, and is listed with 20 atoms in its primitive cell. On its own mesh of k-points, that structure's gap is 1.8 eV in r²SCAN.", "No moments survive from a start with parallel spins.", "The band gap is indirect, from the zone-boundary point k = (0.5, 0, 0.5) to a point near k = (0.2, 0.15, −0.39). The least direct gap lies at a point near k = (0.38, 0.15, −0.48). Here k is in the reciprocal axes of the conventional cell."]}, "run_times": {"relaxation_and_ground_state": ["The learned potential PET-MAD, first guess at the structure, which DFT may not use (10 atoms): 9 s on 4 vCPUs (Intel Xeon).", "Our DFT code, r²SCAN single point, 3 runs (10 atoms): from 7 s (40 k-points) to 15 s (54 k-points, spin-polarised) on 4 vCPUs (Intel Xeon), summing to 36 s.", "Our DFT code, r²SCAN single point (10 atoms, 216 k-points): 13 s on 16 vCPUs (Intel Xeon).", "Our DFT code, r²SCAN relaxation (10 atoms, 54 k-points, 12 steps): 10 s on 16 vCPUs (Intel Xeon).", "Our DFT code, r²SCAN relaxation (10 atoms, 40 k-points, 8 steps): 16 s on 4 vCPUs (Intel Xeon).", "Our DFT code, r²SCAN single point with band energies (10 atoms, 54 k-points, bands at 194 k-points): 18 s on 16 vCPUs (Intel Xeon).", "Our DFT code, r²SCAN single point with band energies, 2 runs (10 atoms, 54 k-points): 17 s (bands at 15 k-points) and 18 s (bands at 89 k-points) on 4 vCPUs (Intel Xeon).", "Our DFT code, r²SCAN+SOC single point with band energies, 2 runs (10 atoms, 40 k-points): 14 s (bands at 15 k-points) and 18 s (with a search for the band edges over many further k-points) on 16 vCPUs (Intel Xeon).", "Together these used 26 vCPU-minutes."]}}